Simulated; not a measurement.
{"formula": "BaCdAsI", "space_group": "R-3m", "property": "refractive index and optical absorption", "method": {"name": "r²SCAN+rVV10 by independent particles, moved to HSE06's gap, without excitons, local fields, phonons or spin–orbit coupling", "program": "dft", "known_error": "In our tests on 54 crystals with direct gaps over 1.2 eV, it missed the refractive index measured below the gap by 3% on average, while Abbe numbers were about a quarter too high, and absorption near the edge was often only half the measured."}, "notes": ["Local fields would lower the index and the absorption most for light polarised perpendicular to its layers. In our tests on four layered semiconductors, that index less the one within the layers was 0.2 to 0.6 too high, so a large birefringence may be half the real one, and a small one many times too small or of the wrong sign. If p, d or f levels of I form a band edge, spin–orbit coupling mixes them, which can brighten a weak or forbidden transition, though not one that parity forbids, and can shrink the spread between polarisations.", "The onsets share the error of HSE06's gap. In our tests on 150 semiconductors to which it gave 1 to 4 eV, HSE06 missed the measured gap by 0.3 eV on average, and was up to about 1 eV too narrow in ionic ones.", "The remaining notes are on the crystal's structure and ground state.", "With spin–orbit coupling a gap in r²SCAN+rVV10 is usually too narrow, so it needn't be nearer the real one than the gap without."], "caution": "Some of these results are doubtful; see the notes after them.", "structure": {"cell": {"a": 4.624, "c": 45.302}, "sites": [["Ba", "6c", 0, 0, 0.0838], ["Cd", "6c", 0, 0, 0.3114], ["As", "6c", 0, 0, 0.373], ["I", "6c", 0, 0, 0.2038]], "relaxed_in": "r²SCAN+rVV10", "starting_structure": "a calculated one from the Alexandria database"}, "values": {"refractive_index_at_long_wavelengths": 2.66, "electronic_permittivity": 7.08, "refractive_index_at_589_nm": 2.98, "refractive_index_at_589_nm_by_polarisation": {"across c": 3.05, "along c": 2.88}, "birefringence_at_long_wavelengths": 0.175, "birefringence_at_589_nm": 0.169, "abbe_number": null, "onset_of_direct_absorption_at_1_per_μm_eV": 1.75, "onset_above_band_gap_eV": 0.55, "onset_of_direct_absorption_at_10_per_μm_eV": 1.97, "direct_absorption_at_589_nm_per_μm": 11, "efficiency_of_an_ideal_solar_cell_0.5_μm_thick_by_direct_absorption_percent": 17.8}, "ground_state": {"method": "r²SCAN+rVV10", "program": "dft", "energy_above_hull_meV_per_atom": 72, "magnetic_order": "none"}, "notes_on_the_results": {"notes": ["Every transition is moved up by 0.34 eV, which makes the least direct gap 1.21 eV, as in HSE06. That is also its band gap, to within 0.02 eV.", "The transition across r²SCAN+rVV10's least direct gap, at Γ, is forbidden or nearly so: its Kane energy 2|p|²/m is under 0.01 eV. The first transition at that point whose mean Kane energy is 1 eV or more lies 0.58 eV higher.", "Direct absorption that is under 1 per μm, but can still matter in a thick piece, begins at the least direct gap of 1.21 eV.", "Some polarisation reaches 1 per μm at 1.75 eV, and at 1.99 eV all of them do, a spread of 0.25 eV. By axis, it is first reached at 1.75 eV across c and 1.99 eV along c.", "Up to 8 eV, the mean ε₂, smoothed by 0.1 eV, has a peak of 12 at 3.6 eV.", "Light of 589 nm lies above the direct gap, so the index there is the real part of a complex one, which we haven't tested and which can change fast with the wavelength. The mean index doesn't rise from 656 nm to 486, where it is 3.19 and 2.99, so it has no Abbe number.", "Sunlight (AM1.5G) offers 39.7 mA/cm² above the band gap of 1.20 eV, of which a film 500 nm thick on a mirror, with no reflection at its front, absorbs 21.6. With only the radiative loss of a perfect absorber with that gap, a film's efficiency would be 17.8%.", "Spin–orbit coupling, which is left out, narrows the least direct gap by 0.11 eV, and may move the onsets by as much.", "The remaining notes are on the crystal's structure and ground state.", "At its size, the gap in r²SCAN+rVV10 is typically 20 to 40% too narrow, by our tests, and can be under half the real one."]}, "run_times": {"this_property": ["HSE06 single point with band energies (8 atoms, 64 k-points, bands at 1 k-point): 25 s on 16 vCPUs (Intel Xeon).", "r²SCAN+rVV10 single point with independent-particle optics (8 atoms, 128 k-points, 121 bands, k·p interpolation between the k-points): 66 s on 4 vCPUs (Intel Xeon).", "r²SCAN+rVV10 single point with independent-particle optics (8 atoms, 128 k-points, 1 k-point for the optics, 24 empty bands): 60 s on 4 vCPUs (Intel Xeon).", "Together these used 15 vCPU-minutes."]}}